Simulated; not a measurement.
{"material": "Mg(0001) on Ti-ended Ti₂SnC(0001) (211 MAX structure)", "family": "metal films on conducting carbides and nitrides", "design": {"metal": "Mg(0001)", "substrate": "Ti2SnC(0001):Ti"}, "interface": "Mg(0001) on Ti-ended Ti₂SnC(0001) (211 MAX structure)", "metal_structure": "hcp", "model": "A clean film on a clean face, at 0 K. It is strained to a common cell with at least six of its atoms to a layer, and never to a smaller one or a multiple of that, even where the two lattices match, so it usually meets the face at many different sites. The work of adhesion is the work to part them, or twice the metal's surface energy if that is less. The contact angle follows from it by the Young–Dupré equation.", "method": "r²SCAN+rVV10 with PAW at 450 eV, in the DFT code. The learned potential PET-MAD searched for the face's reconstruction and the film's placing, and DFT relaxed the lowest that it found, with the ceramic's lower half held and the film's outer layers rigid. There is no dipole correction. Each material's crystal and surface energy, and an insulator's band edges, were calculated once beforehand, and aren't among this design's timed runs.", "check_against_measurements": {"summary": "The work of adhesion was compared with published wetting, mostly read at second hand (Samsonov 1980, Xiao 1996, Nicholas 1998, Frage 2002, and others). Nearly all is of liquid drops, whose works were divided by 0.78, the median ratio of the liquids' measured tensions to the calculated surface energies. Only six pairs on these crystals were scored, too few for a verdict. Changes between Ag, Cu, Co and Ni on TiN were 0.89 J/m² off, against 1.68 for predicting none. The one change of substrate was 2.7 J/m² off, against a single doubtful angle for Co on ZrN, so the least change is supported only for a change of metal. On TiN and TiC, Ag, Cu, Co and Sn came out 0.5 to 1.2 J/m² too high. Pairs that reacted in the laboratory or were disputed were left out, though some are allowed here, such as Co on TiC. The angle was not scored, and the height is unchecked. Those six are all on the rock salt structure. Two that were found later, Cu on Mo₂C and Ag on Ti₂SnC, were missed by 0.1 and 0.2 J/m². The second was calculated to wet fully, so its value is just twice silver's surface energy. The other structures are unchecked, as are films of Sb, Bi and compounds.", "properties": {"work of adhesion": {"bar": "missed, with an error in a change of 1.30 J/m² where at most 0.45 was allowed, on 4 independent changes where 8 were needed", "least_change_taken_as_resolved": "1.5 J/m²"}}}, "warnings": ["This face's ending names its highest atoms, or an ionic crystal's highest cation, which needn't make up its whole outer plane."], "work_of_adhesion_J_per_m2": 1.33, "work_to_part_J_per_m2": 2.61, "work_to_part_before_sides_relax_J_per_m2": 2.68, "work_to_part_by_PET_MAD_J_per_m2": 2.51, "given_back_as_sides_relax_J_per_m2": {"film": 0.06, "ceramic": 0.02}, "contact_angle_degrees": 0, "metal_surface_energy_J_per_m2": 0.66, "ceramic_surface_energy_mean_of_both_faces_J_per_m2": 2.21, "first_layer_above_highest_ceramic_atom_angstrom": 2.62, "first_layer_to_nearest_ceramic_atom": {"Mg–Ti": {"least_angstrom": 2.86, "mean_angstrom": 2.95, "film_atoms": 7, "film_atoms_near_the_least": 7, "near_means_within_angstrom": 0.35}, "Mg–C": {"least_angstrom": 3.65, "mean_angstrom": 3.84, "film_atoms": 7, "film_atoms_near_the_least": 7, "near_means_within_angstrom": 0.35}, "Mg–Sn": {"least_angstrom": 7.25, "mean_angstrom": 7.27, "film_atoms": 7, "film_atoms_near_the_least": 7, "near_means_within_angstrom": 0.35}}, "in_the_top_angstrom_of_a_cell_of_the_bare_face": "1 Ti", "area_angstrom2": 60.4, "film_principal_strains": [-0.0087, -0.0087], "angle_as_laid_between_film_shortest_in_plane_bond_and_face_shortest_repeat_degrees": 21.8, "k_mesh": [4, 4, 1], "crystals": ["Ti₂SnC is indexed in P63/mmc, with a = 3.156 Å, c = 13.692 Å, as DFT relaxed it. It started from the Materials Project's entry mp-3871, which PET-MAD relaxed first."], "structure_relaxed_by_PET_MAD": {"cell_angstrom": [[-1.578, 8.2, 0.0], [-6.312, -5.467, 0.0], [0.0, 0.0, 33.014]], "elements": ["Ti", "Ti", "Ti", "Ti", "Ti", "Ti", "Ti", "C", "C", "C", "C", "C", "C", "C", "Ti", "Ti", "Ti", "Ti", "Ti", "Ti", "Ti", "Sn", "Sn", "Sn", "Sn", "Sn", "Sn", "Sn", "Ti", "Ti", "Ti", "Ti", "Ti", "Ti", "Ti", "C", "C", "C", "C", "C", "C", "C", "Ti", "Ti", "Ti", "Ti", "Ti", "Ti", "Ti", "Sn", "Sn", "Sn", "Sn", "Sn", "Sn", "Sn", "Mg", "Mg", "Mg", "Mg", "Mg", "Mg", "Mg", "Mg", "Mg", "Mg", "Mg", "Mg", "Mg", "Mg", "Mg", "Mg", "Mg", "Mg", "Mg", "Mg", "Mg", "Mg", "Mg", "Mg", "Mg", "Mg", "Mg", "Mg"], "positions_angstrom": [[-6.296, -1.8, 17.116], [-4.764, 0.914, 17.116], [-3.17, 3.584, 17.102], [-6.359, 3.692, 17.102], [-3.095, -1.801, 17.105], [-1.581, 0.913, 17.108], [-1.57, 6.358, 17.118], [-6.313, 0.001, 15.995], [-4.76, 2.738, 16.022], [-3.145, 5.443, 16.02], [-4.716, -2.71, 16.018], [-3.155, 0.004, 16.017], [-1.575, 2.732, 16.016], [-7.893, 2.736, 16.018], [-4.724, -0.906, 14.898], [-3.165, 1.819, 14.898], [-1.579, 4.548, 14.899], [-4.733, 4.558, 14.905], [-1.569, -0.914, 14.899], [-6.312, -3.632, 14.898], [-6.32, 1.831, 14.9], [-6.31, -1.826, 12.551], [-4.734, 0.907, 12.551], [-3.156, 3.637, 12.552], [-6.311, 3.642, 12.552], [-3.152, -1.828, 12.552], [-1.577, 0.906, 12.555], [-1.576, 6.372, 12.552], [-4.734, -0.911, 10.214], [-3.156, 1.822, 10.214], [-1.578, 4.556, 10.214], [-4.734, 4.556, 10.214], [-1.578, -0.911, 10.214], [-6.312, -3.644, 10.214], [-6.312, 1.822, 10.214], [-6.312, -0.0, 9.098], [-4.734, 2.733, 9.098], [-3.156, 5.467, 9.098], [-4.734, -2.733, 9.098], [-3.156, -0.0, 9.098], [-1.578, 2.733, 9.098], [-0.0, 0.0, 9.098], [-6.312, -1.822, 7.999], [-4.734, 0.911, 7.999], [-3.156, 3.644, 7.999], [-6.312, 3.644, 7.999], [-3.156, -1.822, 7.999], [-1.578, 0.911, 7.999], [-1.578, 6.378, 7.999], [-4.729, -0.914, 5.5], [-3.151, 1.819, 5.5], [-1.573, 4.552, 5.5], [-4.729, 4.552, 5.5], [-1.573, -0.914, 5.5], [-6.307, -3.648, 5.5], [-6.307, 1.819, 5.5], [-11.991, 0.691, 19.761], [-11.212, 3.916, 19.663], [-10.836, 7.276, 19.772], [-8.875, 2.014, 19.658], [-8.406, 5.0, 19.659], [-14.239, 2.721, 19.677], [-12.022, -2.516, 19.772], [-11.094, -0.918, 22.359], [-10.635, 2.186, 22.305], [-10.206, 5.338, 22.308], [-9.718, 8.496, 22.346], [-7.698, 3.389, 22.307], [-13.615, 1.029, 22.345], [-13.091, 4.119, 22.347], [-11.77, 0.774, 24.952], [-11.319, 3.898, 24.952], [-10.868, 7.021, 24.952], [-8.839, 1.945, 24.952], [-8.389, 5.069, 24.952], [-14.25, 2.726, 24.952], [-12.221, -2.35, 24.952], [-11.094, -0.918, 27.514], [-10.643, 2.206, 27.514], [-10.192, 5.329, 27.514], [-9.741, 8.453, 27.514], [-7.712, 3.377, 27.514], [-13.574, 1.034, 27.514], [-13.123, 4.158, 27.514]]}, "structure_relaxed_by_DFT": {"cell_angstrom": [[-1.578, 8.2, 0.0], [-6.312, -5.467, 0.0], [0.0, 0.0, 33.014]], "elements": ["Ti", "Ti", "Ti", "Ti", "Ti", "Ti", "Ti", "C", "C", "C", "C", "C", "C", "C", "Ti", "Ti", "Ti", "Ti", "Ti", "Ti", "Ti", "Sn", "Sn", "Sn", "Sn", "Sn", "Sn", "Sn", "Ti", "Ti", "Ti", "Ti", "Ti", "Ti", "Ti", "C", "C", "C", "C", "C", "C", "C", "Ti", "Ti", "Ti", "Ti", "Ti", "Ti", "Ti", "Sn", "Sn", "Sn", "Sn", "Sn", "Sn", "Sn", "Mg", "Mg", "Mg", "Mg", "Mg", "Mg", "Mg", "Mg", "Mg", "Mg", "Mg", "Mg", "Mg", "Mg", "Mg", "Mg", "Mg", "Mg", "Mg", "Mg", "Mg", "Mg", "Mg", "Mg", "Mg", "Mg", "Mg", "Mg"], "positions_angstrom": [[-6.298, -1.811, 17.055], [-4.761, 0.914, 17.056], [-3.17, 3.584, 17.044], [-6.357, 3.681, 17.044], [-3.104, -1.807, 17.046], [-1.584, 0.908, 17.052], [-1.579, 6.356, 17.056], [-6.316, -0.002, 15.959], [-4.762, 2.733, 15.974], [-3.148, 5.441, 15.974], [-4.722, -2.714, 15.974], [-3.161, 0.002, 15.97], [-1.576, 2.73, 15.97], [-7.896, 2.729, 15.971], [-4.73, -0.91, 14.853], [-3.166, 1.816, 14.852], [-1.581, 4.547, 14.853], [-4.736, 4.554, 14.859], [-1.574, -0.916, 14.852], [-6.315, -3.638, 14.852], [-6.321, 1.825, 14.853], [-6.313, -1.822, 12.524], [-4.738, 0.913, 12.524], [-3.159, 3.644, 12.525], [-6.315, 3.646, 12.525], [-3.158, -1.822, 12.525], [-1.58, 0.912, 12.528], [-1.582, 6.376, 12.524], [-4.734, -0.911, 10.214], [-3.156, 1.822, 10.214], [-1.578, 4.556, 10.214], [-4.734, 4.556, 10.214], [-1.578, -0.911, 10.214], [-6.312, -3.644, 10.214], [-6.312, 1.822, 10.214], [-6.312, 0.0, 9.098], [-4.734, 2.733, 9.098], [-3.156, 5.467, 9.098], [-4.734, -2.733, 9.098], [-3.156, 0.0, 9.098], [-1.578, 2.733, 9.098], [-0.0, 0.0, 9.098], [-6.312, -1.822, 7.999], [-4.734, 0.911, 7.999], [-3.156, 3.644, 7.999], [-6.312, 3.644, 7.999], [-3.156, -1.822, 7.999], [-1.578, 0.911, 7.999], [-1.578, 6.378, 7.999], [-4.729, -0.914, 5.5], [-3.151, 1.819, 5.5], [-1.573, 4.552, 5.5], [-4.729, 4.552, 5.5], [-1.573, -0.914, 5.5], [-6.307, -3.648, 5.5], [-6.307, 1.819, 5.5], [-11.977, 0.707, 19.734], [-11.223, 3.918, 19.63], [-10.826, 7.253, 19.744], [-8.881, 2.003, 19.626], [-8.401, 5.001, 19.629], [-14.24, 2.725, 19.613], [-12.047, -2.509, 19.744], [-11.09, -0.918, 22.326], [-10.63, 2.184, 22.278], [-10.199, 5.34, 22.277], [-9.708, 8.509, 22.311], [-7.688, 3.387, 22.278], [-13.622, 1.029, 22.309], [-13.074, 4.109, 22.31], [-11.767, 0.776, 24.898], [-11.316, 3.9, 24.898], [-10.866, 7.024, 24.898], [-8.836, 1.947, 24.898], [-8.386, 5.071, 24.898], [-14.247, 2.728, 24.898], [-12.218, -2.348, 24.898], [-11.091, -0.916, 27.461], [-10.64, 2.208, 27.461], [-10.189, 5.332, 27.461], [-9.738, 8.455, 27.461], [-7.709, 3.379, 27.461], [-13.571, 1.036, 27.461], [-13.12, 4.16, 27.461]]}, "work_of_adhesion_is_capped": "The calculated work to part is larger than the metal's own work of cohesion, so the work of adhesion is the latter. The work to part is the interface's, and a margin of under about 0.1 J/m² doesn't settle which would break first.", "run_times": ["search of a film's placings with PET-MAD (84 atoms): 53 s on 16 vCPUs (AMD EPYC).", "r²SCAN+rVV10 relaxation of a slab, 5 runs (28 to 84 atoms): 21 to 156 s each on 16 vCPUs (AMD EPYC, Intel Xeon)."]}